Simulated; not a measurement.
{"what": "the O 1s XPS line, atom by atom", "series": ["the O 1s line in this stack, by the atom's bonds and depth, with typical atoms of the commonest and the most unlike bondings", "the core lines of SiO₂ on relaxed Si₀.₅Ge₀.₅(001) and of stacks of the same bonding, by the channel's share of Ge"], "stack": "SiO₂ on relaxed Si₀.₂₅Ge₀.₇₅(001)", "model": "The clean cell has 212 atoms and is 11.2 × 11.2 Å in the plane. It repeats 18 Å of Si₀.₂₅Ge₀.₇₅ and 12 Å of amorphous SiO₂, with no vacuum. In the plane the Si₀.₂₅Ge₀.₇₅ has r²SCAN's lattice constant (a = 5.611 Å). The alloy is ordered, but its atoms that bond to the film's anions are all Si, and those that bear H are Ge. Its band edges are those of a 16-atom cell of another order, which in r²SCAN lay within 0.06 eV (about 10% of the gap) of the mean of six random 64-atom ones. The film is one small, fully bonded network of about 2.2 g/cm³, which stands in for the glass. The channel's atoms with one, two and three bonds to O number 5, 2 and 1 at interface 1, and 4, 3 and 2 at interface 2. The cell has the bonds of a model of SiO₂ on relaxed Si₀.₅Ge₀.₅(001). That is one of 48 networks that were annealed by switching bonds under a model of springs, with four H atoms on chosen sorts of site. The learned potential PET-MAD relaxed the lowest, and r²SCAN chose among eight for a low energy, a clean gap, a small field in the channel and a usual density. The cell was aged until 47 anneals and pushes with PET-MAD proposed nothing that r²SCAN put 0.01 eV lower. r²SCAN then relaxed its atoms and its period. A real interface has many local structures, and this is only one. The alloy's order has two planes of pure Ge and two of half Ge in turn, which a trend with depth will follow.", "method": "XPS binding energies by ΔSCF in VASP 6.6.1, with plane waves to 420 eV and PAW potentials, in the screened hybrid HSE06, the meta-GGA r²SCAN and the GGA PBEsol, each self-consistent. A binding energy is the total energy with one core electron taken from one atom, less the ground state's, with the atoms held. The valence electrons relax about the hole. The hole is spherical and has no spin, and the other core electrons are frozen, so there are no multiplets, spin–orbit splittings, satellites or widths. The structures were relaxed beforehand in our DFT code's HSE06. The runs have the one k-point (¼, ¼, ¼). The electron leaves the cell, and the hole's periodic images are removed by this study's own solution of Komsa and Pasquarello's model, with the layers' calculated optical permittivities. That leaves a lone hole at its nearest interface, with the thick layer on each side going on for ever, and with any layer of under 8.5 Å between them as it is. No layer has free carriers. The PAW files are Ge_d_GW, H, O and Si_GW. VASP's warning from BRMIX comes once, as a charged cell's run starts from neutral atoms' densities, and is harmless there. Where mixing didn't settle, a run went on by direct minimisation, and any error from FEXCP is that first try's.", "known_errors": "Against measurements, this study's HSE06 values (r²SCAN's at metals) were off on average by 0.32 eV (28.4%) in 55 shifts of atoms at interfaces or defects (with the right sign in 50 of the 51 of 0.3 eV or more), 0.33 eV (12.1%) in 16 shifts between layers (with the right sign in 16 of the 16 of 0.3 eV or more) and 0.42 eV (42% of a typical shift of 1 eV) in 38 lines counted from another element's or from a metal's Fermi level. Our marks are 25% with nine right signs in ten for each of the first two groups, and 0.5 eV for the third. By those, the first misses. Without GeO₂'s values, whose miss led us to change Ge's PAW file, the first group was 0.29 eV (26.6%) off, and the first misses. 49 more measured values have no calculated one. A measured peak's assignment to a bonding is itself often inferred, and some were measured on another shell, as Ga's and Ge's 3d. Of the shifts in the first two groups, O's 12 were 0.50 eV (32.1%) off. As a test of the frozen core, HSE06's shifts between gas molecules were set against all-electron ΔSCF in PySCF: O 1s was, on average over 15 shifts, 0.02 eV (1%) off. In r²SCAN, a cell of twice the area moved six shifts in three clean stacks by up to 0.04 eV (4% of a shift of 1 eV), and a 4 × 4 mesh of k-points by up to 0.01. A shift between two layers includes this model's interface dipole. Its error can only be judged from the band offsets, which have the functional's own error too. In our DFT code's HSE06 its barrier for electrons from Si₀.₂₅Ge₀.₇₅ into amorphous SiO₂, as a mean over its interfaces, is 0.81 eV (26%) under one laboratory's measurement.", "conventions": "A shift is positive where the binding energy is higher, and counts from a layer's mean line in the clean stack: O 1s from that of the amorphous SiO₂. A mean line is that of the layer's regular inner atoms, with their mean initial state and the mean screening of up to three of them. A shift's initial-state part is that of the core's Kohn–Sham level in the ground state, and its final-state part is the rest, which comes from how the hole is screened. Each binding energy is calculated as a difference from the same line in a gas, and put on an absolute scale by the measured O 1s at 539.9 eV in H₂O (as given in Huang, J. Chem. Theory Comput., 20, 7990, 2024). A shift uses no measured value. The valence edge of Si₀.₂₅Ge₀.₇₅ is its bulk's, at the layer's middle in the clean stack, in each functional's own bands, and a crystal's includes spin–orbit coupling. Its distance from this cell's last filled level is our DFT code's, with r²SCAN's for PBEsol. A measurement from the Fermi level is higher by that level's height over the edge. An IAO charge is an atom's charge in our DFT code's intrinsic atomic orbitals, in HSE06, without the hole. Atoms keep their numbers in the clean stack. A depth counts from the plane that divides two layers, which an interface's own atoms can lie on either side of. Both interfaces are relaxed Si₀.₂₅Ge₀.₇₅(001) under SiO₂.", "mean_lines": [{"line": "O 1s", "layer": "amorphous SiO₂", "inner_atoms": 32, "of_which_a_hole_counts_in_the_mean": 3, "shift_eV": "the zero", "O 1s binding energy from the valence edge of Si₀.₂₅Ge₀.₇₅, eV": {"HSE06": 532.89, "r²SCAN": 533.16, "PBEsol": 533.29}, "standard_deviation_of_their_initial_state_shifts_in_PBEsol_eV": 0.12, "slope_of_the_layer's_initial_state_shifts_along_z_in_PBEsol_eV_per_nm": 0.03, "part of the line that is screening by the other layers, in the continuum model, eV": -0.24}], "atoms_with_a_hole": [{"atom": "O143", "place": "at interface 1", "bonds_angstrom": {"Si105": 1.612, "Si103": 1.619}, "bond_angles_degrees": [160], "iao_charge": -0.92, "O 1s shift, eV": {"HSE06": -1.13, "r²SCAN": -1.13, "PBEsol": -1.12}, "parts_of_PBEsol's_shift_eV": {"initial_state": -0.01, "final_state": -1.11}}, {"atom": "O174", "place": "5.0 Å into the amorphous SiO₂ from interface 1", "bonds_angstrom": {"Si134": 1.613, "Si130": 1.615}, "bond_angles_degrees": [131], "iao_charge": -0.93, "O 1s shift, eV": {"HSE06": -0.04, "r²SCAN": -0.05, "PBEsol": -0.04}, "parts_of_PBEsol's_shift_eV": {"initial_state": -0.09, "final_state": 0.05}}, {"atom": "O181", "place": "5.4 Å into the amorphous SiO₂ from interface 1", "bonds_angstrom": {"Si132": 1.619, "Si115": 1.622}, "bond_angles_degrees": [158], "iao_charge": -0.92, "O 1s shift, eV": {"HSE06": 0.17, "r²SCAN": 0.17, "PBEsol": 0.18}, "parts_of_PBEsol's_shift_eV": {"initial_state": 0.17, "final_state": 0.01}}, {"atom": "O206", "place": "5.7 Å into the amorphous SiO₂ from interface 2", "bonds_angstrom": {"Si120": 1.625, "Si140": 1.63}, "bond_angles_degrees": [137], "iao_charge": -0.92, "O 1s shift, eV": {"HSE06": 0.0, "r²SCAN": 0.0, "PBEsol": -0.01}, "parts_of_PBEsol's_shift_eV": {"initial_state": 0.05, "final_state": -0.06}}], "agreement_of_the_functionals_on_those_shifts": {"margin": 0.1, "all methods": {"on_each_atom's_sign": {"agree": 2, "disagree": 0, "too_close_to_tell": 2}, "on_each_pair's_order": {"agree": 5, "disagree": 0, "too_close_to_tell": 1}}, "r²SCAN against HSE06": {"on_each_atom's_sign": {"agree": 2, "disagree": 0, "too_close_to_tell": 2}, "on_each_pair's_order": {"agree": 5, "disagree": 0, "too_close_to_tell": 1}, "mean_difference": -0.0025, "mean_absolute_difference_as_percent_of_the_mean_size": 0.7, "mean_absolute_difference_in_changes_between_atoms_as_percent_of_their_mean_size": 0.8}, "PBEsol against HSE06": {"on_each_atom's_sign": {"agree": 2, "disagree": 0, "too_close_to_tell": 2}, "on_each_pair's_order": {"agree": 5, "disagree": 0, "too_close_to_tell": 1}, "mean_difference": 0.0025, "mean_absolute_difference_as_percent_of_the_mean_size": 2.2, "mean_absolute_difference_in_changes_between_atoms_as_percent_of_their_mean_size": 1.8}}, "PBEsol's initial-state shifts of all the O atoms, with no hole": [{"layer": "amorphous SiO₂", "bonded_to": "two Si", "atoms": 72, "mean_eV": -0.02, "range_eV": [-0.26, 0.26]}], "median minutes for one hole on 32 CPUs, with each functional starting from the last one's orbitals": {"PBEsol": 5.6, "r²SCAN": 7.3, "HSE06": 38.2}, "run_times": ["single points of the ground state in VASP, in PBEsol, then r²SCAN, then HSE06 (212 atoms): 4,339 s on 32 vCPUs (AMD EPYC).", "single points with a core hole in VASP, in PBEsol, then r²SCAN, then HSE06, 4 runs (212 atoms): 2,926 to 3,559 s each on 32 vCPUs (AMD EPYC)."]}